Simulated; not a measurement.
{"formula": "SiP2O7", "space_group": "P2_1/c", "property": "band gap under pressure", "method": {"name": "r²SCAN, from cells of slightly less and more volume with the shape and atoms relaxed, at 0 K", "program": "dft", "known_error": "In our tests of r²SCAN on nine mostly stiff crystals without moments, the gap's dE/d ln V was on average 1.0 eV from the measured one and its dE/dP 7 meV per GPa, though a soft crystal's error per GPa can be many times that."}, "notes": ["The remaining notes are on the crystal's structure and ground state.", "The gap in r²SCAN is typically 20 to 30% too narrow, by our tests."], "structure": {"cell": {"a": 4.729, "b": 12.032, "c": 9.079, "beta": 122.56}, "sites": [["Si", "4e", 0.068, 0.1494, 0.3467], ["P", "4e", 0.3308, 0.6974, 0.5525], ["P", "4e", 0.505, 0.5182, 0.804], ["O", "4e", 0.046, 0.7372, 0.5696], ["O", "4e", 0.1802, 0.0361, 0.262], ["O", "4e", 0.2187, 0.5646, 0.1421], ["O", "4e", 0.2436, 0.6874, 0.3672], ["O", "4e", 0.3515, 0.2363, 0.3358], ["O", "4e", 0.3877, 0.1108, 0.5631], ["O", "4e", 0.417, 0.5731, 0.6256]], "relaxed_in": "r²SCAN", "starting_structure": "a measured one from the Crystallography Open Database"}, "values": {"gap_slope_with_pressure_meV_per_GPa": 81.6, "gap_slope_with_log_volume_eV": -5.6, "least_direct_gap_slope_with_log_volume_eV": -5.6, "hydrostatic_bulk_modulus_GPa": 68.6}, "ground_state": {"method": "r²SCAN", "program": "dft", "energy_above_hull_meV_per_atom": 0, "band_gap_eV": 7.0, "magnetic_order": "none"}, "notes_on_the_results": {"notes": ["With 2% less and more volume (steps of 0.02 in ln V), and the shape and atoms relaxed, the pressure changes by +1.41 and −1.34 GPa, which is a bulk modulus of 68.6 GPa. Each 1% of volume changes a by 0.37%, b by 0.31% and c by 0.33%, and the angles too.", "The r²SCAN gap changes by +109 meV when squeezed and by −115 meV when stretched, so dE/d ln V is −5.60 eV and dE/dP is 81.6 meV per GPa.", "The gap stays direct, so the least direct gap has nearly the same slope."]}, "run_times": {"this_property": ["r²SCAN relaxation in a fixed cell, 9 runs (40 atoms, 105 k-points): from 30 s (3 steps) to 64 s (6 steps) on 16 vCPUs (AMD EPYC), summing to 6.5 min.", "r²SCAN single point with band energies, 3 runs (40 atoms, 24 k-points): from 13 s (bands at 27 k-points) to 19 s (bands at 34 k-points) on 16 vCPUs (AMD EPYC), summing to 49 s.", "Together these used 1.9 vCPU-hours."]}}